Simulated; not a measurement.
{"formula": "CsTaH2Cl8", "space_group": "P-1", "property": "refractive index and optical absorption", "method": {"name": "r²SCAN+rVV10 by independent particles, moved to HSE06's gap, without excitons, local fields, phonons or spin–orbit coupling", "program": "dft", "known_error": "In our tests on 54 crystals with direct gaps over 1.2 eV, it missed the refractive index measured below the gap by 3% on average, while Abbe numbers were about a quarter too high, and absorption near the edge was often only half the measured."}, "notes": ["The onsets share the error of HSE06's gap. We have no test on such crystals, and in our tests on other compounds of early transition metals HSE06 was usually wider than the measured gap, mostly an edge of absorption, by 0.4 to 1.0 eV.", "Coordinates of k are in the reciprocal axes of the conventional cell.", "The remaining notes are on the crystal's structure and ground state.", "The gap of a halide in r²SCAN+rVV10 is typically 25 to 35% too narrow, by our tests."], "caution": "Some of these results are doubtful; see the notes after them.", "structure": {"cell": {"a": 6.305, "b": 6.251, "c": 8.848, "alpha": 90.89, "beta": 61.19, "gamma": 81.37}, "sites": [["Cs", "1a", 0, 0, 0], ["Ta", "1b", 0, 0, 0.5], ["H", "2i", 0.5431, 0.6053, 0.275], ["Cl", "2i", 0.008, 0.301, 0.6577], ["Cl", "2i", 0.307, 0.1053, 0.2422], ["Cl", "2i", 0.3069, 0.787, 0.5444], ["Cl", "2i", 0.3298, 0.4498, 0.8911]], "relaxed_in": "r²SCAN+rVV10", "starting_structure": "a calculated one from the Alexandria database"}, "values": {"refractive_index_at_long_wavelengths": 1.84, "electronic_permittivity": 3.38, "refractive_index_at_589_nm": 1.9, "refractive_index_at_589_nm_by_polarisation": {"at 38° from a": 1.86, "at 38° from b": 1.89, "at 40° from c": 1.94}, "birefringence_at_long_wavelengths": 0.069, "birefringence_at_589_nm": 0.075, "abbe_number": 19, "onset_of_direct_absorption_at_1_per_μm_eV": 4.15, "onset_above_band_gap_eV": 0.18, "onset_of_direct_absorption_at_10_per_μm_eV": 4.3, "direct_absorption_at_589_nm_per_μm": 0, "efficiency_of_an_ideal_solar_cell_0.5_μm_thick_by_direct_absorption_percent": 0.0}, "ground_state": {"method": "r²SCAN+rVV10", "program": "dft", "energy_above_hull_meV_per_atom": 10, "magnetic_order": "none"}, "notes_on_the_results": {"notes": ["Every transition is moved up by 0.88 eV, which makes the least direct gap 4.02 eV, as in HSE06. The band gap in HSE06 is 3.97 eV, and without phonons nothing is absorbed between the two.", "The transition across r²SCAN+rVV10's least direct gap, at the zone-boundary point k = (0.5, 0.5, 0), is forbidden or nearly so: its Kane energy 2|p|²/m is under 0.01 eV. The first transition at that point whose mean Kane energy is 1 eV or more lies 0.70 eV higher.", "Some polarisation reaches 1 per μm at 4.13 eV, and at 4.22 eV all of them do, a spread of 0.10 eV. The first polarisation lies at 14° from a and the last at 38° from c, 90° apart.", "Up to 11 eV, the mean ε₂, smoothed by 0.1 eV, has peaks of 6.6 at 4.9 eV, 0.34 at 6.4 eV, 2.5 at 7.9 eV and 5.0 at 9.4 eV.", "Spin–orbit coupling, which is left out, narrows the least direct gap by 0.06 eV, and may move the onsets by as much.", "The remaining notes are on the crystal's structure and ground state.", "The crystal's relaxation moved far from the starting structure.", "The crystal's strongest bonds, judged by their lengths, formed layers before its relaxation, and now form a three-dimensional network."]}, "run_times": {"this_property": ["HSE06 single point with band energies (12 atoms, 18 k-points, bands at 8 k-points): 21 s on 16 vCPUs (Intel Xeon).", "r²SCAN+rVV10 single point with independent-particle optics (12 atoms, 72 k-points, 36-point k-mesh for the optics, 100 bands, k·p interpolation between the k-points): 20 s on 16 vCPUs (Intel Xeon).", "r²SCAN+rVV10 single point with independent-particle optics (12 atoms, 72 k-points, 1 k-point for the optics, 30 empty bands): 16 s on 16 vCPUs (Intel Xeon).", "Together these used 15 vCPU-minutes."]}}